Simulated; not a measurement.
{"film": "Ru", "face": "Ru(0001)", "precursor": "RuCl4", "co_reactants": ["SiH(CH3)3"], "about": "A calculated cycle of thermal atomic layer deposition (ALD), in growth on one face of the film itself, so it says nothing of nucleation on another material. Its values are calculated, and use a measurement only where they say so. The precursor and the process may never have been tried, and volatility wasn't calculated. * marks an adsorbed species, (g) a gas and (s) a solid. Formulas show which atoms are joined, and no multiple bonds.", "caveat": "In rev-vdW-DF2's tests of this slab with Cl, CO and an adatom, a finer k-mesh than the energies' moved an energy of adsorption by up to 0.01 eV (0.5%), a wider cell (where the site was the same) by 0.01 eV (0.6%), and more held layers by 0.07 eV (3.3%), where the percentages are of those energies' mean size.", "series": ["Thermal ALD on Ru(0001) with SiH(CH3)3, in which the metal's precursor changes", "Thermal ALD on Ru(0001) from RuCl4, in which the co-reactant changes", "Thermal ALD from RuCl4 and SiH(CH3)3, in which the film or its face changes"], "conditions": "RuCl4 at 10 Pa for 2 s, then SiH(CH3)3 at 100 Pa for 10 s, each followed by 5 s in vacuum. Single RuCl4 units are in equilibrium with larger molecules, which are taken to land as such units with no barrier.", "method": {"slab": "The slab was cut from the crystal at rev-vdW-DF2's lattice (a = 2.711, c = 4.276 Å), and is 6.4 Å thick, with its lowest 50% of atoms held.", "dft": "Plane-wave PAW DFT in our DFT code. Each adsorbed fragment and each step was calculated alone on a slab about 11 to 14 Å wide. Learned potentials proposed poses and paths, and rev-vdW-DF2 gave the structures and the adsorbates' harmonic vibrations. r²SCAN+rVV10, optB88-vdW and RPBE are single points on those. optB88-vdW is close kin to rev-vdW-DF2, so their agreement shows little. RPBE has no dispersion, and can leave a molecule unbound on those structures, which acts as a false barrier to its landing, so its kinetics means little for bulky precursors.", "network": "The steps were listed by rule: the loss of each ligand, the scissions of small fragments, chosen transfers of H and of ligands, and the ways to volatile products. A step outside that list may be faster. A metal complex or silane that any of our cycles doses is taken only in the pose in which it lands, even where a step makes it on the face. Some have a form that is lower by 0.2 to about 2 eV, so such a step can be far too slow. No step here joins C* to C2*, which can matter. ", "rates": "Harmonic transition-state theory, on the adsorbates' own modes less a saddle's lowest, with those under 50 cm⁻¹ raised to that, and ideal gases with their full entropy. There's no tunnelling, and equivalent paths count once. Diffusion and a molecule's landing in its adsorbed state are assumed to have no barrier. An atom joins or leaves a solid, with no barrier, as a bare adatom. On a flat face a lone one usually lies well above the solid, so the last ligand may leave more easily at a real step or island. A metal atom can also do so with one of the face's O, as at a kink, and in a further run with one halogen. Either can give etching, which may or may not be real. Where DFT's layers of a compound film's own elements, or of Al or Zn, gather into islands, atoms also pass straight between those and the solids, which can speed etching as well as growth, though a step's values are a lone adatom's. Other atoms first have to leave theirs.", "simulation": "Our own mean-field rate equations, with 15 sites a nm² and nothing fitted to measurements, ran from the clean face for up to 100 cycles. Residues can go on building up for thousands, so even a growth that isn't marked as still changing may later fall, or stop. By-products never return, one with a metal, Si or B but no C or H leaves no faster than its vapour pressure in that functional allows (where it isn't also a reactant, and the calculated solids and 100 Pa of O2 can make it up; RPBE's is often many powers of ten above the others', and can give false etching), and the face keeps its structure. In a cycle, residues stay on top and block the face, and a solid that their chemical potentials favour is only noted. The precursor was also run by itself, on the steps that all its cycles on this face share, and once more with its metal's carbides, nitrides, oxides and phosphides free to grow and one atomic layer of the film within reach. Any carbon of its own can also become graphite, with no barrier, in a third such run, and in no other. In those three its own O, and its N except on a nitride, are crowded as its other fragments are. No other solid has a surface of its own, so the model can miss the growth of an oxide that ends a real window. The cycles ended sooner only where they repeated exactly, or were very slow to integrate. Any others are marked as still changing if their deposit varied by over 5% plus 0.005 atoms a nm² in the last 30, unless they swing. A swing's mean can depend on the time steps. Si or B that nothing takes up stays adsorbed, so its dose limits itself by assumption. Bare foreign adatoms that are under 1e-20 a site name no solid, unless the face also holds islands of them, or bare carbon chains. A gas whose solids weren't calculated is assumed to have another halide's vapour pressure: RuCl3 takes RuI3's. In rev-vdW-DF2 at 300 °C, 37 pairs of one metal's like chlorides, bromides and iodides, of which at least one was under 100 Pa, differed by a mean 0.8 powers of ten (6% of the free energy of vaporisation), and Mo's and Rh's fluorides by up to 4.", "crowding": "A fragment's binding weakens as in DFT's layers of it, or of one with the same two or more atoms other than H, and steeply beyond the densest, which a small cell can make too sharp for a large ligand. Any other, and NH3, is raised by the layer's spreading pressure times its van der Waals footprint, and if it's volatile by at most its binding. Any attraction in DFT's layers is left out, unless single atoms gather into islands. A gas with a calculated vapour pressure counts as volatile above 1e-4 Pa, a sharp switch that can itself start or stop the growth. Only this cycle's own layers lend their curves, so another cycle on this face may crowd the same fragment differently. A molecule that may lie on top of the layer takes almost no room, so one that evaporates slowly can pile up past a layer. A metal complex's saddle is raised as its reactants are, and any other by the mean of its two sides. There are no hydrogen bonds between unlike species, so NH3 and H2O are hindered too much. In 5678 of our rev-vdW-DF2 calculations of a fragment or a saddle in a layer of another, made after this rule was chosen, the mean rise was 0.52 eV, and 0.80 eV by this rule, whose mean error was 0.50 eV (77% of the rises' mean size). 40% of those layers were of O, CO, Cl or F, and 75% on pure metals. A full layer can jam, since a step's products need their whole size in it, which can give a false lack of growth. Growth can be very sensitive to those sizes: making one residue 7% smaller cut one cycle's a hundredfold, and giving fragments that differ only in H their own sizes, in place of one, moved some onsets by over 200 K, in several functionals alike. The model also assumes that H crowds only H, that bare metal atoms crowd only each other, that a co-reactant's own O, N, halogen, Si, B, Al or Zn species crowd only each other (but for O beside a halide or oxide precursor), and that all the rest crowd each other. In DFT's layers those groups do crowd each other. The assumption stands in for a real layer's defects and for reactions on top of it, so the groups' amounts can add up to more than a real face holds. One further run has a single group."}, "checks_against_measurements": ["This model missed our pass mark against published processes (70% of each outcome right, and temperatures within 50 K, better than guessing their median and 75% in order). So did an earlier version, whose cases guided its changes. It ran at its own doses, on flat faces, and is fitted to no case, but wasn't built blind to any. Growth counted, self-limited or not, at any temperature that the paper tried, unless one foreign solid stayed favoured. The figures are rev-vdW-DF2's. Its new cases are too few for a pass. Of 6 processes that grew the metal, it grew it in 3, but all of those are just old cases with one more dose. In 6 that grew an oxide or a nitride, it grew no metal, but nothing else either. For 7 precursors, its temperatures of decomposition were a mean 219 K from the published ones (42% of the absolute temperature; +162 K with its sign), or 120 K (23%; +40 K) if their carbon can become graphite, against 85 K for guessing their median. Many of the published ones are only upper bounds, and one is disputed. On the old cases, which are no test of the changes, it grew the metal in 19 of the 24 that did (RPBE in 4, and rev-vdW-DF2 in 2 if every adsorbate crowds every other), and wrongly in 3 of the 11 that didn't. It was off by 78 K (16%; +58 K) in 18 lowest reported temperatures of growth, against 47 K for guessing, and by 267 K (50%; +255 K) in 8 of decomposition, or 126 K (24%; +37 K) with graphite, against 86 K. Temperatures outside 50 to 650 °C count as those ends, and without graphite 9 of the 15 precursors didn't decompose below 650 °C. Most of the processes that grew the metal burn the ligands of Ru, Rh or Ir, and none confirms the model's growth from a chloride, or of a silicide or an aluminide.", "Against the tabulated enthalpies of 26 whole reactions of 12 precursors (halides, carbonyls and RuO₄), for each molecule of precursor, the mean absolute error was 1.57 eV (47% of the mean size) in rev-vdW-DF2, 1.59 (47%) in r²SCAN+rVV10, 1.94 (57%) in optB88-vdW and 1.76 (52%) in RPBE. Every one was too far uphill in every method, so the methods' spread doesn't show this error. VASP repeated three of them in all but RPBE, and was a further 0.05 to 0.36 eV uphill (2% to 13% of the error). In rev-vdW-DF2, 93 differences between them of over 0.3 eV (5.1 on average) were 15% off, and 95% had the right sign. So rev-vdW-DF2 missed our pass mark (0.5 eV and 15%). For 3 that burn two precursors' ligands, the mean absolute error was 5.53 eV (8.9% of the mean size) in rev-vdW-DF2, 4.46 (7.1%) in r²SCAN+rVV10, 5.67 (9.1%) in optB88-vdW and 4.88 (7.8%) in RPBE. So rev-vdW-DF2 missed our pass mark (the same).", "Against 15 barriers of small molecules on Ru, Rh, Ir and NiAl, derived from measurements (three are those of functionals that match molecular beams, one of them RPBE), the mean absolute error was 0.41 eV (46% of the mean size) in rev-vdW-DF2, 0.50 (55%) in r²SCAN+rVV10, 0.35 (39%) in optB88-vdW and 0.16 (18%) in RPBE. On average rev-vdW-DF2 put the 7 from the gas 0.56 eV (77%) too low, the 5 splittings on the surface 0.29 eV (31%) too low and the 3 recombinations 0.28 eV (22%) too high. In rev-vdW-DF2, 29 differences between them of over 0.2 eV (0.87 on average) were 58% off, and 86% had the right sign. So rev-vdW-DF2 missed our pass mark (0.2 eV and 25%, with differences under 50% off and 85% right in sign). RPBE met it. Trends between faces are barely tested. No measured case had a halogen, a precursor or a large ligand, or was on Mo or a silicide.", "Against 9 binding energies of H, O and small molecules on Ru, Rh and Ir, derived from measurements, the mean absolute error was 0.33 eV (29% of the mean size) in rev-vdW-DF2, 0.49 (43%) in r²SCAN+rVV10, 0.33 (29%) in optB88-vdW and 0.29 (25%) in RPBE. In rev-vdW-DF2, all of them were too strong. RPBE's error is mostly that of NH₃ and two alkanes, which it binds too weakly or not at all. In rev-vdW-DF2, 7 differences between them of over 0.2 eV (0.61 on average) were 25% off, and 100% had the right sign. So rev-vdW-DF2 missed our pass mark (0.2 eV and 25%, with differences under 50% off and 85% right in sign). Trends between faces are barely tested. No measured case had a halogen, a precursor or a large ligand, or was on Mo or a compound."], "this_network": {"fragments": 56, "steps": {"with a saddle": 68, "with no saddle on their lowest proposed path": 5, "with an estimated top": 10, "dropped, since a fragment of theirs falls apart by itself": 5}, "layers": 11}, "how_steps_are_given": "Each functional's list is the reaction energy and the barrier (electronic, in eV), and log10 of the rate constant per second at 200, 300 and 400 °C. All are for the bare face, and count from reactants that lie apart, so crowding changes them. A rate is the constant times each reactant's coverage, and a landing's is for one site at its dose's pressure. The bonds and the prefactor are rev-vdW-DF2's, and the prefactor goes with the electronic barrier at 300 °C. The lists of fastest steps rank only scissions, chosen transfers and desorption, and not additions or most other reverse steps, which may be faster.", "cycle": {"simulation": "rev-vdW-DF2's at 225 °C", "outcome": "self-limited growth, with solid C favoured", "its last cycle's balance for each Ru atom, to two figures, without traces but with side reactions, which an endless supply of gas can make huge": "0.97 RuCl4(g) + 1.5 SiH(CH3)3(g) → Ru(s) + 0.34 SiCl(CH3)3(g) + 0.2 SiCl4(g) + 0.88 SiHCl3(g) + 0.1 SiCl2(g) + 1.8 C2H2(g) + 3.9 H2(g)", "doubt": "For its gases to leave at 225 °C, the model's crowding has to weaken their binding: C2H2's by at least 1.4 eV. On a real face they may stay, or react in another way.", "route": "One closed route along that cycle's net flows, for one unit of Ru. Others run beside it, so its net reaction needn't be the balance.", "net": {"reaction": "RuCl4(g) + SiH(CH3)3(g) → Ru(s) + SiCl4(g) + 3/2 C2H2(g) + 7/2 H2(g)", "electronic energy, and free energy at 200, 300 and 400 °C with each gas at 1 bar, in eV": {"rev-vdW-DF2": [1.0, -1.84, -2.29, -2.76], "r²SCAN+rVV10": [1.45, -1.38, -1.84, -2.3], "optB88-vdW": [1.08, -1.76, -2.21, -2.68], "RPBE": [1.35, -1.49, -1.94, -2.41]}, "agreement": "The functionals agree on the sign at 300 °C, where they differ by up to 0.45 eV, or 22% of its mean size.", "by_other_methods": {"about": "Enthalpy at 298 K, partly from measurement. The gases and the solid's free atoms are in each method, in Gaussians, with rev-vdW-DF2's vibrations. The atoms condense by their elements' measured enthalpies of sublimation (CRC Handbook, 2000), and a compound forms from its elements in rev-vdW-DF2. It has no spin–orbit coupling, whose lowering of a heavy atom would put deposition further downhill. No rate or simulation uses it. Against the tabulated enthalpies of 12 reductions of gaseous halides and oxides by H₂, the mean absolute error was 0.46 eV (20% of the mean size) in ωB97M-V, 0.55 (23%) in ωB97M(2) and 0.35 (15%) in CCSD(T). So ωB97M-V missed our pass mark (0.5 eV and 15%). On the 26 reactions by which the slabs' methods were checked, the mean absolute error was 0.72 eV (21% of the mean size) in ωB97M-V, 0.85 (25%) in ωB97M(2) and 0.32 (9.4%) in CCSD(T). On the 3 that burn ligands, the mean absolute error was 1.68 eV (2.7% of the mean size) in ωB97M-V, 1.68 (2.7%) in ωB97M(2) and 0.32 (2.1%) in CCSD(T) (on the 1 that gave a value). No scored case had Rh or Ir.", "enthalpy_at_25_°C_eV": {"CCSD(T)": -0.64, "ωB97M-V": -0.52, "ωB97M(2)": -0.16}}}, "doses": [{"dose": "RuCl4", "sum": "RuCl4(g) + SiCl* + 3 CH* → Ru(s) + SiCl4(g) + 3/2 C2H2(g) + Cl*", "steps": [{"step": "RuCl4(g) → RuCl4*", "rev-vdW-DF2": [-6.16, 0.0, 3.7, 3.7, 3.6], "r²SCAN+rVV10": [-6.74, 0.0, 3.3, 3.7, 3.6], "optB88-vdW": [-6.04, 0.0, 3.7, 3.7, 3.6], "RPBE": [-3.91, 0.0, 3.7, 3.7, 3.6]}, {"step": "RuCl4* → RuCl3* + Cl*, with no saddle by assumption", "note": "Many starts of RuCl4* fell apart as they relaxed on the learned potential PET-MAD, so the simulation lets it split and rejoin with no saddle, beside any path that has one. DFT didn't test that.", "reaction_energy_eV": {"rev-vdW-DF2": -0.07, "r²SCAN+rVV10": 0.03, "optB88-vdW": -0.04, "RPBE": -0.12}}, {"step": "RuCl3* → RuCl2* + Cl*", "note": "Its lowest proposed path had no saddle. Any further barrier is the height of a pose on that path over the lowest one.", "rev-vdW-DF2": [-0.9, 0.0, 13.0, 13.0, 12.9], "r²SCAN+rVV10": [-1.03, 0.0, 13.0, 13.1, 13.1], "optB88-vdW": [-0.86, 0.0, 13.0, 12.9, 12.8], "RPBE": [-0.96, 0.0, 12.9, 12.8, 12.7], "log10_prefactor": 13.0}, {"step": "RuCl2* → RuCl* + Cl*", "rev-vdW-DF2": [-0.32, 0.3, 9.5, 10.0, 10.4], "r²SCAN+rVV10": [-0.29, 0.32, 9.3, 9.9, 10.3], "optB88-vdW": [-0.29, 0.33, 9.2, 9.8, 10.2], "RPBE": [-0.48, 0.38, 8.6, 9.3, 9.8], "bonds_at_the_saddle": "Ru–Cl 3.02 Å", "log10_prefactor": 12.7}, {"step": "RuCl* → Ru* + Cl*", "rev-vdW-DF2": [-0.14, 0.43, 7.8, 8.6, 9.1], "r²SCAN+rVV10": [-0.18, 0.39, 8.2, 8.9, 9.4], "optB88-vdW": [-0.07, 0.47, 7.3, 8.2, 8.8], "RPBE": [0.21, 0.77, 4.1, 5.5, 6.5], "bonds_at_the_saddle": "Ru–Cl 2.69 Å", "log10_prefactor": 12.3}, {"step": "SiCl* + Cl* → SiCl2*", "rev-vdW-DF2": [0.84, 3.1, 4.8, 6.1], "r²SCAN+rVV10": [1.0, 2.3, 4.2, 5.5], "optB88-vdW": [0.77, 0.87, 3.7, 5.3, 6.4], "RPBE": [0.71, 0.83, 4.1, 5.6, 6.7], "bonds_at_the_saddle": "Cl–Si 2.55 Å", "log10_prefactor": 13.0}, {"step": "SiCl2* + Cl* → SiCl3*", "rev-vdW-DF2": [0.85, 0.98, 2.6, 4.4, 5.7], "r²SCAN+rVV10": [1.09, 1.4, 3.4, 4.8], "optB88-vdW": [0.78, 3.1, 4.8, 6.1], "RPBE": [0.76, 0.97, 2.6, 4.4, 5.7], "bonds_at_the_saddle": "Si–Cl 2.55 Å", "log10_prefactor": 13.0}, {"step": "SiCl3* + Cl* → SiCl4*", "rev-vdW-DF2": [2.45, 2.74, -15.6, -10.5, -6.9], "r²SCAN+rVV10": [2.58, 3.1, -19.3, -13.6, -9.5], "optB88-vdW": [2.32, 2.63, -14.4, -9.5, -6.1], "RPBE": [2.21, 2.6, -14.0, -9.2, -5.8], "bonds_at_the_saddle": "Si–Cl 2.39 Å", "log10_prefactor": 13.7}, {"step": "SiCl4* → SiCl4(g)", "rev-vdW-DF2": [0.6, 0.6, 10.0, 11.0, 11.6], "r²SCAN+rVV10": [0.85, 0.85, 7.4, 8.8, 9.7], "optB88-vdW": [0.63, 0.63, 9.7, 10.7, 11.3], "RPBE": [-0.76, 0.0, 13.0, 13.1, 13.1], "log10_prefactor": 16.3}, {"step": "2 CH* → C2H2*", "times": "3/2", "rev-vdW-DF2": [0.42, 1.22, -0.2, 2.1, 3.7], "r²SCAN+rVV10": [0.53, 1.34, -1.6, 1.0, 2.7], "optB88-vdW": [0.45, 1.23, -0.4, 2.0, 3.6], "RPBE": [0.38, 1.17, 0.3, 2.5, 4.1], "bonds_at_the_saddle": "C–C 2.09 Å", "log10_prefactor": 12.8}, {"step": "C2H2* → C2H2(g)", "times": "3/2", "rev-vdW-DF2": [3.22, 3.22, -17.1, -11.2, -7.1], "r²SCAN+rVV10": [3.5, 3.5, -20.1, -13.7, -9.2], "optB88-vdW": [3.0, 3.0, -14.8, -9.3, -5.5], "RPBE": [2.42, 2.42, -8.7, -4.2, -1.1], "log10_prefactor": 17.1}, {"step": "Ru* → Ru(s)", "reaction_energy_eV": {"rev-vdW-DF2": -1.34, "r²SCAN+rVV10": -1.37, "optB88-vdW": -1.26, "RPBE": -1.24}}]}, {"dose": "SiH(CH3)3", "sum": "SiH(CH3)3(g) + Cl* → 7/2 H2(g) + SiCl* + 3 CH*", "steps": [{"step": "SiH(CH3)3(g) → SiH(CH3)3*", "rev-vdW-DF2": [-0.42, 0.0, 5.0, 4.9, 4.9], "r²SCAN+rVV10": [-0.57, 0.0, 5.0, 4.9, 4.9], "optB88-vdW": [-0.51, 0.0, 5.0, 4.9, 4.9], "RPBE": [0.35, 0.35, -1.5, -0.7, 0.0]}, {"step": "SiH(CH3)3* → Si(CH3)3* + H*, with no saddle by assumption", "note": "Many starts of SiH(CH3)3* fell apart as they relaxed on the learned potential PET-MAD, so the simulation lets it split and rejoin with no saddle, beside any path that has one. DFT didn't test that.", "reaction_energy_eV": {"rev-vdW-DF2": -1.41, "r²SCAN+rVV10": -1.64, "optB88-vdW": -1.14, "RPBE": -0.78}}, {"step": "Si(CH3)3* → Si(CH3)2* + CH3*", "rev-vdW-DF2": [-0.53, 0.17, 10.9, 11.2, 11.4], "r²SCAN+rVV10": [-0.56, 0.16, 10.9, 11.2, 11.4], "optB88-vdW": [-0.43, 0.19, 10.6, 11.0, 11.2], "RPBE": [-0.43, 0.22, 10.3, 10.7, 11.0], "bonds_at_the_saddle": "Si–C 2.21 Å", "log10_prefactor": 12.7}, {"step": "Si(CH3)2* + Cl* → SiCl(CH3)2*", "rev-vdW-DF2": [0.7, 0.7, 5.8, 7.2, 8.1], "r²SCAN+rVV10": [0.83, 0.83, 4.5, 6.1, 7.2], "optB88-vdW": [0.55, 0.59, 6.9, 8.1, 8.9], "RPBE": [0.47, 0.59, 7.0, 8.1, 8.9], "bonds_at_the_saddle": "Si–Cl 2.58 Å", "log10_prefactor": 13.3}, {"step": "SiCl(CH3)2* → SiClCH3* + CH3*", "rev-vdW-DF2": [-0.49, 0.26, 9.7, 10.1, 10.4], "r²SCAN+rVV10": [-0.58, 0.2, 10.3, 10.6, 10.8], "optB88-vdW": [-0.3, 0.38, 8.4, 9.0, 9.5], "RPBE": [-0.23, 0.47, 7.4, 8.3, 8.8], "bonds_at_the_saddle": "Si–C 2.21 Å", "log10_prefactor": 12.4}, {"step": "SiClCH3* → SiCl* + CH3*", "rev-vdW-DF2": [-0.11, 0.69, 5.4, 6.6, 7.5], "r²SCAN+rVV10": [-0.15, 0.68, 5.5, 6.7, 7.6], "optB88-vdW": [0.01, 0.73, 5.0, 6.3, 7.2], "RPBE": [0.03, 0.72, 5.1, 6.4, 7.3], "bonds_at_the_saddle": "C–Si 2.30 Å", "log10_prefactor": 12.7}, {"step": "CH3* → CH2* + H*", "times": "3", "rev-vdW-DF2": [-0.19, 0.44, 9.4, 10.0, 10.5], "r²SCAN+rVV10": [-0.24, 0.43, 9.4, 10.0, 10.5], "optB88-vdW": [-0.13, 0.49, 8.8, 9.6, 10.1], "RPBE": [-0.12, 0.48, 8.9, 9.6, 10.1], "bonds_at_the_saddle": "C–H 1.59 Å", "log10_prefactor": 13.8}, {"step": "CH2* → CH* + H*", "times": "3", "rev-vdW-DF2": [-0.59, 0.07, 12.9, 12.9, 13.0], "r²SCAN+rVV10": [-0.65, 0.06, 13.0, 13.0, 13.0], "optB88-vdW": [-0.57, 0.08, 12.7, 12.8, 12.8], "RPBE": [-0.55, 0.07, 12.8, 12.9, 12.9], "bonds_at_the_saddle": "C–H 1.50 Å", "log10_prefactor": 13.5}, {"step": "2 H* → H2*, with no saddle by assumption", "times": "7/2", "note": "Many starts of H2* fell apart as they relaxed on the learned potential PET-MAD, so the simulation lets it split and rejoin with no saddle, beside any path that has one. DFT didn't test that.", "reaction_energy_eV": {"rev-vdW-DF2": 0.71, "r²SCAN+rVV10": 0.77, "optB88-vdW": 0.67, "RPBE": 0.66}}, {"step": "H2* → H2(g)", "times": "7/2", "rev-vdW-DF2": [0.52, 0.52, 9.1, 9.9, 10.5], "r²SCAN+rVV10": [0.69, 0.69, 7.3, 8.5, 9.3], "optB88-vdW": [0.44, 0.44, 9.9, 10.6, 11.1], "RPBE": [0.28, 0.28, 11.6, 12.0, 12.3], "log10_prefactor": 14.5}]}]}, "competing_reactions": {"fastest_steps_of_each_reactant_and_ligand": {"RuCl4*": [{"step": "RuCl4* → RuCl3* + Cl*, with no saddle by assumption", "values": "as above"}, {"step": "RuCl4* → RuCl3* + Cl*", "note": "In DFT further bonds parted beyond its top.", "rev-vdW-DF2": [-0.07, 0.25, 10.5, 11.0, 11.3], "r²SCAN+rVV10": [0.03, 0.3, 10.0, 10.5, 10.9], "optB88-vdW": [-0.04, 0.27, 10.3, 10.8, 11.1], "RPBE": [-0.12, 0.28, 10.2, 10.7, 11.1], "bonds_at_the_saddle": "Ru–Cl 3.30 Å", "log10_prefactor": 13.2}, {"step": "RuCl4* + Si* → RuCl3* + SiCl*", "rev-vdW-DF2": [0.29, 4.0, 5.7, 6.9], "r²SCAN+rVV10": [0.46, 1.11, 1.9, 4.0, 5.4], "optB88-vdW": [0.27, 3.9, 5.6, 6.8], "RPBE": [-0.18, 0.94, 3.7, 5.5, 6.7], "bonds_at_the_saddle": "Ru–Cl 3.01 Å, Cl–Si 2.56 Å", "log10_prefactor": 13.7}, {"step": "RuCl4* → RuCl4(g)", "rev-vdW-DF2": [6.16, 6.16, -46.6, -35.3, -27.4], "r²SCAN+rVV10": [6.74, 6.74, -52.7, -40.4, -31.8], "optB88-vdW": [6.04, 6.04, -45.3, -34.3, -26.5], "RPBE": [3.91, 3.91, -22.6, -15.5, -10.6], "log10_prefactor": 18.9}], "SiH(CH3)3*": [{"step": "SiH(CH3)3* → Si(CH3)3* + H*, with no saddle by assumption", "values": "as above"}, {"step": "SiH(CH3)3* → SiH(CH3)3(g)", "rev-vdW-DF2": [0.42, 0.42, 11.2, 11.8, 12.3], "r²SCAN+rVV10": [0.57, 0.57, 9.6, 10.5, 11.1], "optB88-vdW": [0.51, 0.51, 10.3, 11.1, 11.6], "RPBE": [-0.35, 0.0, 13.0, 13.1, 13.1], "log10_prefactor": 15.6}, {"step": "SiH(CH3)3* → Si(CH3)3* + H*", "rev-vdW-DF2": [-1.41, 0.14, 11.4, 11.7, 11.9], "r²SCAN+rVV10": [-1.64, 0.17, 11.1, 11.4, 11.7], "optB88-vdW": [-1.14, 0.13, 11.6, 11.8, 12.0], "RPBE": [-0.78, 0.0, 12.9, 12.9, 12.9], "bonds_at_the_saddle": "Si–H 1.50 Å", "log10_prefactor": 12.9}]}, "the_precursor_alone": {"about": "One dose and purge of the precursor on the clean face at 400 °C, in rev-vdW-DF2's simulation.", "gases_given_off_less_taken_up_per_nm2": {"Cl2(g)": 74, "RuCl4(g)": -39, "RuCl3(g)": 0.03, "Cl(g)": 0.0052}, "left_on_each_nm2": {"Cl*": 7.8}, "doubt": "For its gases to leave at 400 °C, the model's crowding has to weaken their binding: Cl2's by at least 2.9 eV. On a real face they may stay, or react in another way.", "one_of_its_routes": "RuCl4(g) → Ru(s) + 2 Cl2(g)", "steps": [{"step": "RuCl4(g) → RuCl4*", "values": "as above"}, {"step": "RuCl4* → RuCl3* + Cl*, with no saddle by assumption", "values": "as above"}, {"step": "RuCl3* → RuCl2* + Cl*", "values": "as above"}, {"step": "RuCl2* → RuCl* + Cl*", "values": "as above"}, {"step": "RuCl* → Ru* + Cl*", "values": "as above"}, {"step": "2 Cl* → Cl2(g)", "times": "2", "note": "No minimum was found for Cl2*, whose pieces stand for it.", "rev-vdW-DF2": [5.22, 5.22, -38.9, -29.4, -22.7], "r²SCAN+rVV10": [5.78, 5.78, -44.9, -34.3, -26.9], "optB88-vdW": [5.14, 5.14, -38.1, -28.7, -22.1], "RPBE": [4.19, 4.19, -28.0, -20.4, -15.0], "log10_prefactor": 16.5}, {"step": "Ru* → Ru(s)", "values": "as above"}]}, "by_thermodynamics": {"about": "Each reactant's most favourable overall reaction by itself or with the film, whatever its rate, among the calculated solids and this network's gases, by rev-vdW-DF2's free energy at 300 °C.", "RuCl4": {"reaction": "RuCl4(g) → 1/2 [RuCl4]2(g)", "electronic energy, and free energy at 200, 300 and 400 °C with each gas at 1 bar, in eV": {"rev-vdW-DF2": [-0.55, -0.12, -0.04, 0.04], "r²SCAN+rVV10": [-0.65, -0.22, -0.14, -0.06], "optB88-vdW": [-0.56, -0.13, -0.04, 0.04], "RPBE": [-0.13, 0.3, 0.38, 0.46]}, "agreement": "The functionals disagree on the sign at 300 °C, where they differ by up to 0.52 eV, or 347% of its mean size."}, "SiH(CH3)3": {"reaction": "Ru(s) + SiH(CH3)3(g) → RuSi(s) + 1/2 C(s) + 5/2 CH4(g)", "electronic energy, and free energy at 200, 300 and 400 °C with each gas at 1 bar, in eV": {"rev-vdW-DF2": [-1.58, -2.31, -2.47, -2.61], "r²SCAN+rVV10": [-1.66, -2.39, -2.54, -2.69], "optB88-vdW": [-1.34, -2.07, -2.23, -2.37], "RPBE": [-1.55, -2.28, -2.44, -2.58]}, "agreement": "The functionals agree on the sign at 300 °C, where they differ by up to 0.31 eV, or 13% of its mean size."}}, "decomposition_in_the_gas": {"method": "Single points in Gaussian bases in our DFT code, on PBE0-D3(BJ) structures, for the single steps that a search with the learned potential OrbMol-v2 found likeliest. Saddles have transition-state theory's rates, and bonds that break without one a ceiling, from rejoining at every collision. The rates are for 10 Pa of the vapour in 100 Pa of N2, and are forward ones alone, so less is lost where the products rejoin. Surfaces, chains and routes of several steps aren't counted, and can be far faster. Against 5 measured rates of silanes' and aluminium alkyls' eliminations at high pressure, the rates were off by a mean factor of 18.1 in ωB97M-V, 19.8 in PBE0-D3(BJ) and 86.0 in r²SCAN-D4. As free-energy barriers, in ωB97M-V, 8 differences between them of over 0.2 eV (0.68 on average) were 29% off, and 100% had the right sign. So ωB97M-V missed our pass mark (tenfold, with differences under 50% off and 85% right in sign). No transition metal's rate was checked, nor the slowing at low pressure. These rates aren't in the simulation.", "RuCl4": {"fastest_at_400_°C": "RuCl4 → RuCl3 + Cl", "doubts": ["Some of these results are doubtful; see the notes after them."], "log10 of a ceiling on the calculated channels' forward rate per second at 200, 300 and 400 °C": {"ωB97M-V": [-10.2, -6.2, -3.5], "PBE0-D3(BJ)": [-10.6, -6.5, -3.8], "r²SCAN-D4": [-12.3, -7.9, -4.9], "ωB97M(2)": [-12.5, -8.1, -5.0], "CCSD(T)": [-9.8, -5.9, -3.2]}, "notes_on_the_results": {"doubts": ["The fastest channel, RuCl4 → RuCl3 + Cl, needs a change of spin, so its real rate may be lower by many powers of ten."]}}, "SiH(CH3)3": {"fastest_at_400_°C": "SiH(CH3)3 → Si(CH3)2 + CH4", "log10 of the calculated channels' forward rate per second at 200, 300 and 400 °C": {"ωB97M-V": [-21.5, -15.3, -10.8], "PBE0-D3(BJ)": [-20.0, -14.0, -9.5], "r²SCAN-D4": [-19.3, -13.0, -8.4], "ωB97M(2)": [-22.0, -15.7, -11.0], "CCSD(T)": [-21.1, -14.9, -10.3]}}}}, "simulated_growth": {"about": "Simulated every 25 °C. Growth is the metal's atoms a nm² in the last cycle, and counts from 0.15. It's unlimited, as in chemical vapour deposition, if it's over 30 or if a dose of the precursor by itself still deposits over a quarter as much after 200 to 1,900 s of it, on the shared steps, which lack any traps or routes that this cycle's add. That deposit may then still be changing, by tenfold or more. What one reactant deposits otherwise is named at about that share, and etching is a net loss of the metal. Such rates assume an endless supply of gas. Self-limited growth needn't be saturated, since the cycle may clear the residues that stop a reactant by itself. A window is where growth is self-limited, the metal's share of the deposit is within 9 at.% of the film's, the precursor doesn't go on depositing with its residues, and no foreign solid is named. One is named only if it's favoured at the end of every dose (in unlimited growth, of the precursor's), among the elements and the incomplete set of compounds, nearly all binary, that were calculated. The face also has to hold over one atom a nm² of each of its foreign elements, even if only in whole ligands, so a solid may be favoured within a window too. Of several, the one that gains most for each of its atoms is named, though another may be more stable. All four functionals put every checked deposition from a halide, a carbonyl or RuO4 too far uphill, by about half of its enthalpy's mean size, so a lack of growth, or etching, may be false even where they agree.", "doubt": "RuCl3 (which is assumed to be as volatile as RuI3) leaves as fast as its vapour pressure in the model allows at 400 to 600 °C in rev-vdW-DF2; 350 to 600 °C in r²SCAN+rVV10; 425 to 650 °C in optB88-vdW. That rate is an upper bound, and the pressure can be several powers of ten off, so any etching, onset or end of growth there is unsure. Each functional takes free RuCl4 at its own lowest spin, with 0 unpaired electrons in rev-vdW-DF2, but 4 in r²SCAN+rVV10. On the face they all began from rev-vdW-DF2's spin, so one that favours another may bind it too weakly, by up to several tenths of an eV.", "rev-vdW-DF2": {"outcomes": {"50 to 150 °C": "no growth of Ru, with solid C favoured", "175 to 250 °C": "self-limited growth, with solid C favoured", "275 to 650 °C": "unlimited growth, with solid C favoured"}, "°C": [100, 150, 200, 250, 300, 350, 400], "Ru in a cycle": [0, 0.087, 2.0, 3.5, 4.6, 6.4, 20], "Ru from the precursor alone": [0, 0, 0.057, 0.77, 2.0, 5.7, 37], "at_150_°C_where_the_cycles_give_no_growth": {"left_on_each_nm2": {"RuCl4*": 3.0, "SiCl3*": 2.8, "CH*": 1.5, "SiCl2CH3*": 0.61}, "most_limiting_step": "Si(CH3)3* + Cl* → SiCl(CH3)3*, in the dose and purge of SiH(CH3)3. Its barrier on the bare face is 1.78 eV. Made ten times faster both ways, it raises the growth a few cycles later from 0.087 to 0.45, the most of 14 tried that pile up no residue. Over the last 20 of 200 more cycles the mean growth is 0.49 with that haste, and 0.087 without."}}, "r²SCAN+rVV10": {"outcomes": {"50 to 200 °C": "no growth of Ru, with solid C favoured", "225 to 300 °C": "self-limited growth, with solid C favoured", "325 to 650 °C": "unlimited growth, with solid C favoured"}, "°C": [100, 150, 200, 250, 300, 350, 400], "Ru in a cycle": [0, 0, 0.13, 2.9, 2.1, 4.4, 4.6], "Ru from the precursor alone": [0, 0, 0, 0.027, 0.44, 1.6, 2.3], "at_200_°C_where_the_cycles_give_no_growth": {"left_on_each_nm2": {"SiCl3*": 3.1, "RuCl4*": 2.8, "CH*": 2.1, "H*": 0.76}, "most_limiting_step": "Si(CH3)3* + Cl* → SiCl(CH3)3*, in the dose and purge of SiH(CH3)3. Its barrier on the bare face is 2.04 eV. Made ten times faster both ways, it raises the growth a few cycles later from 0.13 to 0.39, the most of 15 tried that pile up no residue. Over the last 20 of 200 more cycles the mean growth is 0.4 with that haste, and 0.13 without."}}, "optB88-vdW": {"outcomes": {"50 to 125 °C": "no growth of Ru, with solid C favoured", "150 °C": "no growth of Ru", "175 to 200 °C": "self-limited growth", "225 to 250 °C": "self-limited growth, with solid C favoured", "275 to 650 °C": "unlimited growth, with solid C favoured"}, "°C": [100, 150, 200, 250, 300, 350, 400], "Ru in a cycle": [0, 0.11, 2.0, 4.8, 4.1, 5.8, 14], "Ru from the precursor alone": [0, 0, 0.038, 0.6, 1.8, 3.7, 22], "at_150_°C_where_the_cycles_give_no_growth": {"left_on_each_nm2": {"RuCl4*": 3.1, "SiCl3*": 2.9, "SiCl2CH3*": 0.51, "CH*": 0.44}, "most_limiting_step": "Si(CH3)3* + Cl* → SiCl(CH3)3*, in the dose and purge of SiH(CH3)3. Its barrier on the bare face is 1.61 eV. Made ten times faster both ways, it raises the growth a few cycles later from 0.11 to 0.67, the most of 13 tried that pile up no residue. Over the last 20 of 200 more cycles the mean growth is 0.65 with that haste, and 0.11 without."}}, "RPBE": {"outcomes": {"50 to 125 °C": "no growth of Ru, with solid C favoured", "150 to 200 °C": "no growth of Ru", "225 to 250 °C": "self-limited growth", "275 to 450 °C": "self-limited growth, with solid C favoured", "475 to 650 °C": "unlimited growth, with solid C favoured"}, "°C": [100, 150, 200, 250, 300, 350, 400], "Ru in a cycle": [0, 0, 0, 2.3, 2.6, 4.2], "Ru from the precursor alone": [0, 0, 0, 0, 0, 0, 0.062], "at_200_°C_where_the_cycles_give_no_growth": {"left_on_each_nm2": {"Cl*": 6.7, "SiCl3*": 2.5, "SiCl2*": 1.1, "CH*": 0.12}, "most_limiting_step": "Cl* + H* → HCl*, in the dose and purge of SiH(CH3)3. Its barrier on the bare face is 1.79 eV. Made ten times faster both ways, it raises the growth a few cycles later from 0.0048 to 0.14, the most of 25 tried that pile up no residue. Over the last 20 of 200 more cycles the mean growth is 0.14 with that haste, and 0.0048 without."}}, "rev-vdW-DF2, if every adsorbate crowds every other": {"50 to 200 °C": "no growth of Ru", "225 to 500 °C": "unlimited growth", "525 to 650 °C": "unlimited growth, with solid C favoured"}, "rev-vdW-DF2, if a metal atom can join or leave the film with one halogen, as at a kink": {"50 to 125 °C": "no growth of Ru, with solid C favoured", "150 to 200 °C": "self-limited growth, with solid C favoured", "225 to 650 °C": "unlimited growth, with solid C favoured"}}, "one_simulated_cycle": {"about": "Cycle 17 of rev-vdW-DF2's simulation at 225 °C, on each nm². Only the largest amounts are given.", "doses": [{"dose": "RuCl4", "gases_given_off_less_taken_up": {"C2H2(g)": 5.1, "RuCl4(g)": -2.8, "SiHCl3(g)": 0.84, "SiCl4(g)": 0.58, "SiCl2(g)": 0.3, "[RuCl4]2(g)": -0.041}, "left_after_its_purge": {"Cl*": 6.5, "SiCl*": 2.8, "SiCl3*": 2.0, "C2*": 1.1, "SiCl2*": 0.29, "CH*": 0.068}}, {"dose": "SiH(CH3)3", "gases_given_off_less_taken_up": {"H2(g)": 11, "SiH(CH3)3(g)": -4.4, "SiHCl3(g)": 1.7, "SiCl(CH3)3(g)": 0.98, "C2H2(g)": 0.067, "HCl(g)": 0.0053}, "left_after_its_purge": {"CH*": 9.7, "SiCl*": 5.8, "CHC*": 1.4, "Cl*": 1.3, "SiCl3*": 0.65, "SiCl2*": 0.31}}]}, "simulated_window_up_to_400_°C": {"rev-vdW-DF2": "none", "r²SCAN+rVV10": "none", "optB88-vdW": "175 to 200 °C", "RPBE": "225 to 250 °C", "agreement": "The functionals disagree on whether there is one.", "rev-vdW-DF2, if every adsorbate crowds every other": "none", "rev-vdW-DF2, if a metal atom can join or leave the film with one halogen, as at a kink": "none", "self-limited growth, without the window's other conditions": {"rev-vdW-DF2": "175 to 250 °C", "r²SCAN+rVV10": "225 to 300 °C", "optB88-vdW": "175 to 250 °C", "RPBE": "225 to 400 °C"}}}